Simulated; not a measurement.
{"formula": "CaZn2(AsO4)2", "space_group": "P-1", "property": "band gap under pressure", "method": {"name": "r²SCAN, from cells of slightly less and more volume with the shape and atoms relaxed, at 0 K", "program": "dft", "known_error": "In our tests of r²SCAN on nine mostly stiff crystals without moments, the gap's dE/d ln V was on average 1.0 eV from the measured one and its dE/dP 7 meV per GPa, though a soft crystal's error per GPa can be many times that."}, "notes": ["The remaining notes are on the crystal's structure and ground state.", "The gap in r²SCAN is typically 20 to 30% too narrow, by our tests."], "structure": {"cell": {"a": 5.171, "b": 8.49, "c": 9.09, "alpha": 112.83, "beta": 101.92, "gamma": 95.42}, "sites": [["Ca", "2i", 0.2285, 0.2291, 0.0621], ["Zn", "2i", 0.1677, 0.4208, 0.7212], ["Zn", "2i", 0.3669, 0.1111, 0.4214], ["As", "2i", 0.1173, 0.7789, 0.6889], ["As", "2i", 0.313, 0.7061, 0.1679], ["O", "2i", 0.021, 0.4007, 0.2965], ["O", "2i", 0.0315, 0.9468, 0.8313], ["O", "2i", 0.0263, 0.3357, 0.8661], ["O", "2i", 0.0678, 0.2237, 0.4934], ["O", "2i", 0.3809, 0.7667, 0.025], ["O", "2i", 0.4353, 0.8747, 0.359], ["O", "2i", 0.4463, 0.5388, 0.1886], ["O", "2i", 0.4471, 0.7851, 0.697]], "relaxed_in": "r²SCAN", "starting_structure": "a guess, made by putting other elements into another crystal's structure, and relaxing or resizing it with learned potentials"}, "values": {"gap_slope_with_pressure_meV_per_GPa": 33.6, "gap_slope_with_log_volume_eV": -1.92, "least_direct_gap_slope_with_log_volume_eV": -2.06, "hydrostatic_bulk_modulus_GPa": 57.0}, "ground_state": {"method": "r²SCAN", "program": "dft", "energy_above_hull_meV_per_atom": 0, "band_gap_eV": 3.66, "magnetic_order": "none"}, "notes_on_the_results": {"notes": ["With 2% less and more volume (steps of 0.02 in ln V), and the shape and atoms relaxed, the pressure changes by +1.15 and −1.13 GPa, which is a bulk modulus of 57.0 GPa. Each 1% of volume changes a by 0.28%, b by 0.32% and c by 0.30%, and the angles too.", "The r²SCAN gap changes by +37 meV when squeezed and by −39 meV when stretched, so dE/d ln V is −1.92 eV and dE/dP is 33.6 meV per GPa.", "The least direct gap changes by +40 meV when squeezed and by −42 meV when stretched, so its dE/d ln V is −2.06 eV and its dE/dP is 36.2 meV per GPa."]}, "run_times": {"this_property": ["r²SCAN relaxation in a fixed cell, 11 runs (26 atoms, 112 k-points): from 25 s (2 steps) to 51 s (5 steps) on 16 vCPUs (AMD EPYC), summing to 7.2 min.", "r²SCAN single point with band energies, 3 runs (26 atoms, bands at 78 k-points): from 18 s (45 k-points) to 22 s (36 k-points) on 16 vCPUs (AMD EPYC), summing to 60 s.", "Together these used 2.2 vCPU-hours."]}}